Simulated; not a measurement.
{"material": "CrSi on diamond(111)", "family": "contacts to diamond", "design": {"semiconductor": "diamond", "face": "(111)", "contact": "CrSi", "termination": null}, "method": "Our DFT code. The contact is strained by up to 7% to fit the semiconductor's face, in up to eight orientations. For each, the learned potential PET-MAD searches where the two crystals end and how their outer atoms lie. Cells are ranked by its interface energy plus its energy for straining 1 nm of the contact. The lowest four, of those within 0.4 J/m² of the lowest, are relaxed in r²SCAN with PAW at 480 eV. Each alternates semiconductor and contact, with no vacuum and two interfaces, which are searched separately. Unless the face is polar, its barrier is the mean of the two. The electrostatic potential in the semiconductor's middle places the bulk's HSE06 band edges against r²SCAN's Fermi level, and the result is the mean over the cells. A cell's k-mesh is shifted to leave out the zone's centre and its other high-symmetry points, so that r²SCAN's narrow gap holds the Fermi level back less. VASP supplied the edges' small steps from the k-mesh to the true extrema, and the valence edge's rise by spin–orbit coupling.", "check_against_measurements": {"summary": "This method failed its comparison with measurements on such contacts. Against published hole barriers of 38 contacts on bare or terminated diamond, it was 0.62 eV off (root mean square), and 0.31 eV too high on average. The difference between two contacts or terminations was 0.66 eV off, which ties with the 0.67 eV of predicting none. Compounds and interface energies are unchecked. That comparison came before terminated faces were made to keep their order, and a rerun of most of those cases was no better. The calculated gap is 5.30 eV, against a measured 5.47 (as quoted by Baumann and Nemanich, Journal of Applied Physics 83, 2072, 1998). So these values are this method's, and aren't known to be a real contact's.", "properties": {}}, "no_result": "4 of its 4 cells gave no result, as their electrons didn't reach self-consistency, their distances or energies were impossible, or their runs were lost.", "run_times": ["structure search with the learned potential PET-MAD, 5 runs (169 to 208 atoms): 848 to 1,296 s each on 16 vCPUs (AMD EPYC, Intel Xeon).", "r²SCAN relaxation in our DFT code, with no result: 3,939 s on 16 vCPUs (Intel Xeon).", "r²SCAN relaxation in our DFT code, 3 runs (169 to 187 atoms): 5,332 to 6,038 s each on 16 vCPUs (Intel Xeon).", "a step, with no result, 3 runs: 19,278 to 46,991 s each on 16 vCPUs (Intel Xeon)."]}